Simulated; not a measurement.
{"formula": "Ca3BiP", "space_group": "C2/m", "property": "spin–orbit splittings at the band edges", "method": {"name": "r²SCAN with spin–orbit coupling", "program": "dft", "known_error": "In our tests on 11 semiconductors with no atom heavier than tellurium, r²SCAN's split-off energies were typically 5% under the measured ones (in Carrier and Wei, arXiv:cond-mat/0403409), while its gaps are usually too narrow, and its spin splittings have had only one test against measurement (Sakano et al., arXiv:1205.3005)."}, "notes": ["The bands, and so the gap, were made self-consistent with spin–orbit coupling, with no atom moved.", "The crystal has an inversion, which with time reversal keeps every level twofold, so no band's spins are split.", "Coordinates of k are in the reciprocal axes of the conventional cell.", "The remaining notes are on the crystal's structure and ground state.", "Without spin–orbit coupling, the gap in r²SCAN+rVV10 of a compound of Pb, Bi or Po can be far wider than the real one, as it is in PbTe and Bi₂Te₃.", "With spin–orbit coupling a gap in r²SCAN+rVV10 is usually too narrow, so it needn't be nearer the real one than the gap without."], "caution": "Some of these results are doubtful; see the notes after them.", "values": {"r²SCAN_gap_without_the_coupling_eV": 0.94, "r²SCAN_gap_with_the_coupling_eV": 0.75, "valence_top_at": "Γ", "conduction_bottom_at": "zone-boundary point k = (0.5, 0.5, −0.5)", "valence_spin_splitting_meV": 0, "valence_spin_splitting_coefficient_α_eV_Å": 0, "conduction_spin_splitting_meV": 0, "conduction_spin_splitting_coefficient_α_eV_Å": 0}, "structure": {"cell": {"a": 15.826, "b": 4.755, "c": 8.274, "beta": 112.78}, "sites": [["Ca", "2a", 0, 0, 0], ["Ca", "2c", 0, 0, 0.5], ["Ca", "4i", 0.2547, 0, 0.3189], ["Ca", "4i", 0.3545, 0, 0.0393], ["Bi", "4i", 0.4083, 0, 0.7053], ["P", "4i", 0.1634, 0, 0.8131]], "relaxed_in": "r²SCAN+rVV10", "starting_structure": "a calculated one from the Alexandria database"}, "ground_state": {"method": "r²SCAN+rVV10", "program": "dft", "energy_above_hull_meV_per_atom": 58, "magnetic_order": "none"}, "notes_on_the_results": {"notes": ["Without the coupling, the valence edge at Γ has three levels within 733 meV. With it, the second pair of levels there lies 452 meV lower than the first, and the third 914 meV lower. The closest fit to one threefold level has a split-off energy of 492 meV. That doesn't count as a value, since levels so far apart may be unrelated, and fit by chance.", "Without the coupling, the conduction edge isn't a threefold level that lies clear of the other bands, so it gets no split-off energy.", "The remaining notes are on the crystal's structure and ground state.", "The crystal lies 58 meV per atom above another structure of this formula, one from OQMD in space group Pnma."]}, "run_times": {"this_property": ["r²SCAN single point, 2 runs (10 atoms): 14 s (36 k-points) and 27 s (160 k-points) on 4 vCPUs (Intel Xeon).", "r²SCAN single point with band energies (10 atoms, 36 k-points, bands at 86 k-points): 7 s on 16 vCPUs (AMD EPYC).", "r²SCAN single point with band energies, 2 runs (10 atoms, 36 k-points): 14 s (bands at 15 k-points) and 23 s (bands at 27 k-points) on 4 vCPUs (Intel Xeon).", "r²SCAN+SOC single point with band energies (10 atoms, 36 k-points, with a search for the band edges over many further k-points): 15 s on 16 vCPUs (Intel Xeon).", "Together these used 11 vCPU-minutes."]}}